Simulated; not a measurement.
{"formula": "MgSn(SO4)3", "space_group": "R3c", "property": "Mössbauer parameters", "of": {"nucleus": "119Sn"}, "method": {"name": "r²SCAN", "program": "dft", "known_error": "In our tests its isomer shifts missed 27 measured ones by 0.12 mm/s on average, and its splittings were typically a quarter off, and too large for tin(II)."}, "notes": ["The parameters are for atoms at rest. Velocities are for the γ ray of 23.87 keV. The splitting has the sign of eQVzz, for the excited level's tabulated quadrupole moment Q of −132 mb (Stone, IAEA, INDC(NDS)-0833, 2021).", "The isomer shift is against CaSnO₃ or SnO₂, from the density at the nucleus by a straight line that is fitted to the measured shifts of 27 sites. How well it ranks similar crystals hasn't been tested.", "Spin–orbit coupling is left out, which can move the gradients at and beside Sn. In our tests it moved some heavy elements' by next to nothing, and Bi's in Bi₂Se₃ by over half.", "The remaining notes are on the crystal's structure and ground state.", "The gap in r²SCAN is typically 20 to 30% too narrow, by our tests."], "structure": {"cell": {"a": 8.653, "c": 21.857}, "sites": [["Mg", "6a", 0, 0, -0.0047], ["Sn", "6a", 0, 0, 0.208], ["S", "18b", -0.004, 0.2895, 0.1026], ["O", "18b", 0.0249, 0.1915, 0.7677], ["O", "18b", 0.0038, 0.1944, 0.0496], ["O", "18b", 0.1523, 0.4502, 0.8268], ["O", "18b", 0.1534, 0.4625, 0.109]], "relaxed_in": "r²SCAN", "starting_structure": "a calculated one from the Materials Project"}, "values": {"sites": {"Sn": {"isomer_shift_mm_per_s": -0.32, "quadrupole_splitting_mm_per_s": -0.08, "Vzz_1e21_V_per_m2": 0.93, "asymmetry": 0, "Vzz_axis": "along c"}}}, "ground_state": {"method": "r²SCAN", "program": "dft", "energy_above_hull_meV_per_atom": 0, "magnetic_order": "none"}, "notes_on_the_results": {"notes": ["By Löwdin's projections, Sn's valence shell holds 0.74 s and 1.35 p electrons, of which the p orbital along the axis of Vzz holds 0.45 electrons, and the two across it 0.45 each on average. These counts move charge from anions to cations, so they compare only between sites with like neighbours, and to about 0.03 electron. In our tests an imbalance of under 0.2 electron followed the gradient poorly. In a few test crystals an s electron was worth about +3.6 mm/s of shift, and a p electron −0.4."]}, "run_times": {"this_property": ["r²SCAN single point with electric field gradients (34 atoms, 108 k-points): 13 s on 16 vCPUs (AMD EPYC).", "r²SCAN single point (34 atoms, 108 k-points): 17 s on 16 vCPUs (AMD EPYC).", "Together these used 8.0 vCPU-minutes."]}}